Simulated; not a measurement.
{"formula": "VIrGa", "space_group": "Cmcm", "property": "Mössbauer parameters", "of": {"nucleus": "193Ir"}, "method": {"name": "r²SCAN", "program": "dft", "known_error": "These runs use the DFT code's usual PAW data, as the ground state did."}, "notes": ["The hyperfine field rests on the calculated magnetic order, leaves out its orbital and dipolar parts, which can be as large, and isn't given as a value. It has hardly been tested at this nucleus, and may be several times off.", "Spin–orbit coupling is left out, which can move the gradients at and beside Ir. In our tests it moved some heavy elements' by next to nothing, and Bi's in Bi₂Se₃ by over half.", "The gradients are those of the magnetic state, whose order, uneven filling of the orbitals or slight distortion can give a site a gradient or an asymmetry that the structure's symmetry forbids."], "caution": "The crystal's structure or ground state is in some doubt; see the notes after the results.", "values": {"sites": {"Ir": {"isomer_shift_mm_per_s": 0.25, "quadrupole_splitting_mm_per_s": -0.81, "Vzz_1e21_V_per_m2": -5.06, "asymmetry": 0.49, "Vzz_axis": "along c", "contact_hyperfine_field_T": null}}}, "structure": {"cell": {"a": 4.201, "b": 9.448, "c": 4.174}, "sites": [["V", "4c", 0, 0.0735, 0.25], ["Ir", "4c", 0, 0.4055, 0.25], ["Ga", "4c", 0, 0.7518, 0.25]], "relaxed_in": "r²SCAN", "starting_structure": "a calculated one from the Alexandria database"}, "ground_state": {"method": "r²SCAN", "program": "dft", "energy_above_hull_meV_per_atom": 35, "magnetic_order": "antiferromagnetic"}, "notes_on_the_results": {"notes": ["The parameters are for atoms at rest. Velocities are for the γ ray of 73 keV. The splitting has the sign of eQVzz, for the ground level's tabulated quadrupole moment Q of +751 mb (Stone, IAEA, INDC(NDS)-0833, 2021).", "At Ir the calculation gives a contact hyperfine field of size 15.8 T.", "By Löwdin's projections in the DFT code, Ir's d orbitals hold 8.04 electrons, and dxy + dx²−y² − (dxz + dyz)/2 − dz² is 0.00, with z along the axis of Vzz. These counts move charge from anions to cations, so they compare only between sites with like neighbours, and to about 0.03 electron. A positive imbalance makes Vzz more positive, but uneven p orbitals, which aren't counted, often outweigh it.", "The isomer shift is against Ir metal, from the density at the nucleus by a straight line that is fitted to the measured shifts of 7 sites. So few sites make the known error itself unsure, and five of them are complex ions, which we calculated in salts of our own choice.", "The remaining notes are on the crystal's structure and ground state.", "Only some starts reach its moments, and DFT often gives such a metal moments that the real one lacks, so this one's may not be real."]}, "run_times": {"this_property": ["r²SCAN single point with electric field gradients (12 atoms, 1,100 k-points, spin-polarised): 75 s on 16 vCPUs (Intel Xeon).", "r²SCAN single point with electric field gradients on a coarser k-mesh as a check (12 atoms, 576 k-points, spin-polarised): 3.0 min on 4 vCPUs (Intel Xeon).", "r²SCAN single point (12 atoms, 576 k-points, spin-polarised): 31 s on 16 vCPUs (AMD EPYC).", "Together these used 40 vCPU-minutes."]}}